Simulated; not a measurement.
{"material": "amorphous Al₀.₇Sc₀.₃O₁.₅ on 4H-SiC", "family": "amorphous insulators on GaN and silicon carbide", "design": {"channel": "4H-SiC", "host": "Al", "guest": "Sc", "share": 0.3, "nitrogen": 0}, "what": "one periodic stack of amorphous Al₀.₇Sc₀.₃O₁.₅ and 4H-SiC(0001), with two interfaces", "formula": "Al31Sc13C120H24O78Si120", "method": "Quenched from the melt with the learned potential PET-MAD, and partly relaxed in r²SCAN with the channel's inner planes held. The barriers use this stack's line-up, HSE06 edges for the channel, and dielectric-dependent PBE0 edges for the vibrating glass. The channel is two mirrored halves, whose backs are capped with hydrogen and face each other across a gap.", "check_against_measurements": {"summary": "Barriers for holes were compared with 18 photoemission values from three groups, mostly of simple oxides on GaN. A change of insulator within one group's values was 0.63 eV off, against 1.03 eV for predicting no change, but among the metal oxides alone it was hardly better than predicting no change. Barriers for electrons failed the same check (1.6 eV off, no better than no change), and oxynitrides, the interface's own dipole and the other properties are unchecked.", "properties": {"barrier for holes": {"bar": "missed, with an error in a change of 0.63 eV, where 0.5 was allowed and predicting no change gives 1.03", "least_change_taken_as_resolved": "0.65 eV"}}, "failed": {"barrier for electrons": "an error in a change of 1.63 eV, against a bar of 0.50 and 1.60 for predicting no change"}}, "known_limit": "Against 12 measured cases on GaN and SiC, ten of this method's conduction edges were within about 0.8 eV, as often high as low. MgO's was about 3 eV too low, and that of an oxide of Al and Ti 1.5 eV too high. So a change in the barrier for electrons between insulators was no better than predicting none.", "caveats": ["By our own rule, a cell is partly crystallised if its cations' strongest Bragg peak is over half a perfect crystal's. Glassy ones have 0.15 to 0.4 of it, and some lie between.", "The hybrid's gaps of these glasses can miss those of real films by about 2 eV either way. Silica's is 9.9 eV against a measured 8.9 (Afanas'ev and Stesmans, 2000), and MgO's barriers on GaN are 2.3 eV for holes and 0.1 for electrons, against a measured 1.2 and 2.8 (Supardan and colleagues, 2019)."], "against_photoemission": "This very pair wasn't compared. In the check's Al₂O₃ on 4H-SiC, the insulator's conduction edge over the channel's valence edge is 0.82 eV below one group's measured value, and the barrier for holes is 0.71 eV above one group's measured value. This design may miss by another amount.", "quench_ps": 13.8, "partly_crystallised": false, "strongest_bragg_peak_of_the_cations": 0.223, "barriers_ev": {"electrons": 1.211, "holes": 2.429}, "r2scan_gap_at_one_k_point_ev": 3.106, "largest_force_left_ev_angstrom": 0.101, "structure_from_learned_potential": {"lattice_angstrom": [[9.228, 5.328, 0.0], [-9.228, 5.328, 0.0], [0.0, 0.0, 44.938]], "sites_fractional": [["Si", 0.0001, 0.496, 0.6092], ["Si", 0.165, 0.8336, 0.6114], ["Si", 1.0, 0.9989, 0.6092], ["Si", 0.1676, 0.3346, 0.6085], ["Si", 0.3339, 0.6649, 0.6119], ["Si", 0.3361, 0.1667, 0.6091], ["Si", 0.4997, 0.5001, 0.6098], ["Si", 0.67, 0.8351, 0.6102], ["Si", 0.4987, 0.9983, 0.6103], ["Si", 0.6669, 0.3314, 0.6092], ["Si", 0.8352, 0.6646, 0.61], ["Si", 0.8341, 0.1662, 0.6106], ["C", 0.1676, 0.6664, 0.5971], ["C", 0.3323, 0.9985, 0.596], ["C", 0.1686, 0.1667, 0.5963], ["C", 0.3346, 0.5014, 0.5955], ["C", 0.4998, 0.8314, 0.5973], ["C", 0.5016, 0.334, 0.5956], ["C", 0.6681, 0.6667, 0.5966], ["C", 0.8346, 0.0012, 0.5958], ["C", 0.6673, 0.1649, 0.5961], ["C", 0.8338, 0.4975, 0.5959], ["C", 0.9997, 0.8324, 0.5958], ["C", 0.9991, 0.3304, 0.5954], ["Si", 0.1672, 0.6669, 0.5545], ["Si", 0.3328, 0.9994, 0.554], ["Si", 0.1671, 0.1665, 0.5538], ["Si", 0.3337, 0.5008, 0.5538], ["Si", 0.4995, 0.8326, 0.5544], ["Si", 0.5003, 0.3335, 0.5536], ["Si", 0.667, 0.6669, 0.5541], ["Si", 0.8333, 0.0003, 0.5538], ["Si", 0.6669, 0.1663, 0.5539], ["Si", 0.8333, 0.4995, 0.5538], ["Si", 0.9999, 0.833, 0.5539], ["Si", 0.9994, 0.3326, 0.5536], ["C", 0.1667, 0.5, 0.5399], ["C", 0.3333, 0.8333, 0.5399], ["C", 0.1667, 1.0, 0.5399], ["C", 0.3333, 0.3333, 0.5399], ["C", 0.5, 0.6667, 0.5399], ["C", 0.5, 0.1667, 0.5399], ["C", 0.6667, 0.5, 0.5399], ["C", 0.8333, 0.8333, 0.5399], ["C", 0.6667, 1.0, 0.5399], ["C", 0.8333, 0.3333, 0.5399], ["C", 0.0, 0.6667, 0.5399], ["C", 0.0, 0.1667, 0.5399], ["Si", 0.1667, 0.5, 0.4978], ["Si", 0.3333, 0.8333, 0.4978], ["Si", 0.1667, 1.0, 0.4978], ["Si", 0.3333, 0.3333, 0.4978], ["Si", 0.5, 0.6667, 0.4978], ["Si", 0.5, 0.1667, 0.4978], ["Si", 0.6667, 0.5, 0.4978], ["Si", 0.8333, 0.8333, 0.4978], ["Si", 0.6667, 1.0, 0.4978], ["Si", 0.8333, 0.3333, 0.4978], ["Si", 0.0, 0.6667, 0.4978], ["Si", 0.0, 0.1667, 0.4978], ["C", 0.1667, 0.6667, 0.4837], ["C", 0.3333, 0.0, 0.4837], ["C", 0.1667, 0.1667, 0.4837], ["C", 0.3333, 0.5, 0.4837], ["C", 0.5, 0.8333, 0.4837], ["C", 0.5, 0.3333, 0.4837], ["C", 0.6667, 0.6667, 0.4837], ["C", 0.8333, 0.0, 0.4837], ["C", 0.6667, 0.1667, 0.4837], ["C", 0.8333, 0.5, 0.4837], ["C", 0.0, 0.8333, 0.4837], ["C", 0.0, 0.3333, 0.4837], ["Si", 0.1667, 0.6667, 0.4417], ["Si", 0.3333, 0.0, 0.4417], ["Si", 0.1667, 0.1667, 0.4417], ["Si", 0.3333, 0.5, 0.4417], ["Si", 0.5, 0.8333, 0.4417], ["Si", 0.5, 0.3333, 0.4417], ["Si", 0.6667, 0.6667, 0.4417], ["Si", 0.8333, 0.0, 0.4417], ["Si", 0.6667, 0.1667, 0.4417], ["Si", 0.8333, 0.5, 0.4417], ["Si", 0.0, 0.8333, 0.4417], ["Si", 0.0, 0.3333, 0.4417], ["C", 1.0, 0.5, 0.4279], ["C", 0.1667, 0.8333, 0.4279], ["C", 0.0, 0.0, 0.4279], ["C", 0.1667, 0.3333, 0.4279], ["C", 0.3333, 0.6667, 0.4279], ["C", 0.3333, 0.1667, 0.4279], ["C", 0.5, 0.5, 0.4279], ["C", 0.6667, 0.8333, 0.4279], ["C", 0.5, 1.0, 0.4279], ["C", 0.6667, 0.3333, 0.4279], ["C", 0.8333, 0.6667, 0.4279], ["C", 0.8333, 0.1667, 0.4279], ["Si", 1.0, 0.5, 0.3857], ["Si", 0.1667, 0.8333, 0.3857], ["Si", 0.0, 0.0, 0.3857], ["Si", 0.1667, 0.3333, 0.3857], ["Si", 0.3333, 0.6667, 0.3857], ["Si", 0.3333, 0.1667, 0.3857], ["Si", 0.5, 0.5, 0.3857], ["Si", 0.6667, 0.8333, 0.3857], ["Si", 0.5, 1.0, 0.3857], ["Si", 0.6667, 0.3333, 0.3857], ["Si", 0.8333, 0.6667, 0.3857], ["Si", 0.8333, 0.1667, 0.3857], ["C", 0.1667, 0.6667, 0.3717], ["C", 0.3333, 0.0, 0.3717], ["C", 0.1667, 0.1667, 0.3717], ["C", 0.3333, 0.5, 0.3717], ["C", 0.5, 0.8333, 0.3717], ["C", 0.5, 0.3333, 0.3717], ["C", 0.6667, 0.6667, 0.3717], ["C", 0.8333, 0.0, 0.3717], ["C", 0.6667, 0.1667, 0.3717], ["C", 0.8333, 0.5, 0.3717], ["C", 0.0, 0.8333, 0.3717], ["C", 0.0, 0.3333, 0.3717], ["H", 0.1667, 0.6667, 0.3479], ["H", 0.3333, 0.0, 0.3479], ["H", 0.1667, 0.1667, 0.3479], ["H", 0.3333, 0.5, 0.3479], ["H", 0.5, 0.8333, 0.3479], ["H", 0.5, 0.3333, 0.3479], ["H", 0.6667, 0.6667, 0.3479], ["H", 0.8333, 0.0, 0.3479], ["H", 0.6667, 0.1667, 0.3479], ["H", 0.8333, 0.5, 0.3479], ["H", 0.0, 0.8333, 0.3479], ["H", 0.0, 0.3333, 0.3479], ["Si", 0.0043, 0.5052, 0.0009], ["Si", 0.1716, 0.8444, 0.9993], ["Si", 0.0031, 0.0037, 0.9988], ["Si", 0.1622, 0.3317, 0.9976], ["Si", 0.3356, 0.6732, 0.9981], ["Si", 0.3414, 0.1761, 0.9999], ["Si", 0.5041, 0.5051, 0.0007], ["Si", 0.6678, 0.8334, 0.9992], ["Si", 0.5021, 0.0044, 0.9997], ["Si", 0.6714, 0.3413, 0.0033], ["Si", 0.8379, 0.6665, 0.0011], ["Si", 0.8316, 0.1734, 0.9997], ["C", 0.1705, 0.6746, 0.0133], ["C", 0.3381, 0.007, 0.0139], ["C", 0.1699, 0.1695, 0.0129], ["C", 0.3322, 0.5016, 0.0117], ["C", 0.5037, 0.8379, 0.0134], ["C", 0.5034, 0.3397, 0.0152], ["C", 0.6713, 0.6704, 0.0143], ["C", 0.8351, 0.0051, 0.0122], ["C", 0.6672, 0.1705, 0.0142], ["C", 0.8382, 0.5043, 0.0158], ["C", 0.0014, 0.837, 0.0133], ["C", 0.0003, 0.3355, 0.0138], ["Si", 0.1678, 0.6685, 0.0556], ["Si", 0.334, 0.0009, 0.0559], ["Si", 0.1672, 0.1672, 0.0554], ["Si", 0.3325, 0.5, 0.055], ["Si", 0.5004, 0.8339, 0.0556], ["Si", 0.5, 0.3342, 0.0567], ["Si", 0.6674, 0.6674, 0.0562], ["Si", 0.8337, 0.001, 0.0554], ["Si", 0.6668, 0.1668, 0.0564], ["Si", 0.8343, 0.501, 0.057], ["Si", 0.0003, 0.8342, 0.0559], ["Si", 0.0002, 0.3334, 0.0559], ["C", 0.1667, 0.5, 0.0699], ["C", 0.3333, 0.8333, 0.0699], ["C", 0.1667, 1.0, 0.0699], ["C", 0.3333, 0.3333, 0.0699], ["C", 0.5, 0.6667, 0.0699], ["C", 0.5, 0.1667, 0.0699], ["C", 0.6667, 0.5, 0.0699], ["C", 0.8333, 0.8333, 0.0699], ["C", 0.6667, 1.0, 0.0699], ["C", 0.8333, 0.3333, 0.0699], ["C", 0.0, 0.6667, 0.0699], ["C", 0.0, 0.1667, 0.0699], ["Si", 0.1667, 0.5, 0.1121], ["Si", 0.3333, 0.8333, 0.1121], ["Si", 0.1667, 1.0, 0.1121], ["Si", 0.3333, 0.3333, 0.1121], ["Si", 0.5, 0.6667, 0.1121], ["Si", 0.5, 0.1667, 0.1121], ["Si", 0.6667, 0.5, 0.1121], ["Si", 0.8333, 0.8333, 0.1121], ["Si", 0.6667, 1.0, 0.1121], ["Si", 0.8333, 0.3333, 0.1121], ["Si", 0.0, 0.6667, 0.1121], ["Si", 0.0, 0.1667, 0.1121], ["C", 0.1667, 0.6667, 0.1261], ["C", 0.3333, 0.0, 0.1261], ["C", 0.1667, 0.1667, 0.1261], ["C", 0.3333, 0.5, 0.1261], ["C", 0.5, 0.8333, 0.1261], ["C", 0.5, 0.3333, 0.1261], ["C", 0.6667, 0.6667, 0.1261], ["C", 0.8333, 0.0, 0.1261], ["C", 0.6667, 0.1667, 0.1261], ["C", 0.8333, 0.5, 0.1261], ["C", 0.0, 0.8333, 0.1261], ["C", 0.0, 0.3333, 0.1261], ["Si", 0.1667, 0.6667, 0.1681], ["Si", 0.3333, 0.0, 0.1681], ["Si", 0.1667, 0.1667, 0.1681], ["Si", 0.3333, 0.5, 0.1681], ["Si", 0.5, 0.8333, 0.1681], ["Si", 0.5, 0.3333, 0.1681], ["Si", 0.6667, 0.6667, 0.1681], ["Si", 0.8333, 0.0, 0.1681], ["Si", 0.6667, 0.1667, 0.1681], ["Si", 0.8333, 0.5, 0.1681], ["Si", 0.0, 0.8333, 0.1681], ["Si", 0.0, 0.3333, 0.1681], ["C", 1.0, 0.5, 0.182], ["C", 0.1667, 0.8333, 0.182], ["C", 0.0, 0.0, 0.182], ["C", 0.1667, 0.3333, 0.182], ["C", 0.3333, 0.6667, 0.182], ["C", 0.3333, 0.1667, 0.182], ["C", 0.5, 0.5, 0.182], ["C", 0.6667, 0.8333, 0.182], ["C", 0.5, 1.0, 0.182], ["C", 0.6667, 0.3333, 0.182], ["C", 0.8333, 0.6667, 0.182], ["C", 0.8333, 0.1667, 0.182], ["Si", 1.0, 0.5, 0.2241], ["Si", 0.1667, 0.8333, 0.2241], ["Si", 0.0, 0.0, 0.2241], ["Si", 0.1667, 0.3333, 0.2241], ["Si", 0.3333, 0.6667, 0.2241], ["Si", 0.3333, 0.1667, 0.2241], ["Si", 0.5, 0.5, 0.2241], ["Si", 0.6667, 0.8333, 0.2241], ["Si", 0.5, 1.0, 0.2241], ["Si", 0.6667, 0.3333, 0.2241], ["Si", 0.8333, 0.6667, 0.2241], ["Si", 0.8333, 0.1667, 0.2241], ["C", 0.1667, 0.6667, 0.2382], ["C", 0.3333, 0.0, 0.2382], ["C", 0.1667, 0.1667, 0.2382], ["C", 0.3333, 0.5, 0.2382], ["C", 0.5, 0.8333, 0.2382], ["C", 0.5, 0.3333, 0.2382], ["C", 0.6667, 0.6667, 0.2382], ["C", 0.8333, 0.0, 0.2382], ["C", 0.6667, 0.1667, 0.2382], ["C", 0.8333, 0.5, 0.2382], ["C", 0.0, 0.8333, 0.2382], ["C", 0.0, 0.3333, 0.2382], ["H", 0.1667, 0.6667, 0.262], ["H", 0.3333, 0.0, 0.262], ["H", 0.1667, 0.1667, 0.262], ["H", 0.3333, 0.5, 0.262], ["H", 0.5, 0.8333, 0.262], ["H", 0.5, 0.3333, 0.262], ["H", 0.6667, 0.6667, 0.262], ["H", 0.8333, 0.0, 0.262], ["H", 0.6667, 0.1667, 0.262], ["H", 0.8333, 0.5, 0.262], ["H", 0.0, 0.8333, 0.262], ["H", 0.0, 0.3333, 0.262], ["O", 0.4802, 0.5209, 0.7754], ["O", 0.819, 0.5603, 0.8628], ["O", 0.9296, 0.0088, 0.6977], ["Al", 0.7834, 0.3022, 0.8108], ["Al", 0.3018, 0.9996, 0.8816], ["Al", 0.3722, 0.0522, 0.9389], ["O", 0.2886, 0.1288, 0.8012], ["O", 0.9764, 0.5078, 0.7504], ["Al", 0.1844, 0.9529, 0.787], ["O", 0.0033, 0.4841, 0.6459], ["O", 0.0487, 0.8689, 0.8149], ["O", 0.776, 0.461, 0.8017], ["Al", 0.8264, 0.5112, 0.7372], ["Al", 0.8143, 0.0042, 0.6686], ["O", 0.2303, 0.5495, 0.7676], ["O", 0.3436, 0.6899, 0.9625], ["O", 0.4946, 0.0088, 0.6464], ["Al", 0.5141, 0.2839, 0.7257], ["Sc", 0.0314, 0.0067, 0.8416], ["O", 0.3738, 0.1983, 0.9633], ["O", 0.8638, 0.2431, 0.7172], ["O", 0.8649, 0.8124, 0.9201], ["O", 0.5404, 0.2183, 0.923], ["O", 0.6617, 0.811, 0.9628], ["Al", 0.5104, 0.9676, 0.7835], ["O", 0.4431, 0.7104, 0.7244], ["O", 0.3412, 0.6916, 0.8969], ["Al", 0.9777, 0.1551, 0.9452], ["Al", 0.17, 0.681, 0.8903], ["Al", 0.3593, 0.312, 0.7855], ["O", 0.6825, 0.8502, 0.6465], ["O", 0.992, 0.0018, 0.6456], ["O", 0.5865, 0.0534, 0.7508], ["Sc", 0.4649, 0.8189, 0.931], ["O", 0.1278, 0.303, 0.962], ["O", 0.8223, 0.1784, 0.9614], ["Al", 0.1729, 0.497, 0.6669], ["Al", 0.4209, 0.65, 0.7601], ["Al", 0.2481, 0.7643, 0.8272], ["O", 0.2261, 0.4168, 0.6973], ["O", 0.6805, 0.3536, 0.9665], ["O", 0.0009, 0.0083, 0.9617], ["Al", 0.6703, 0.5351, 0.7796], ["Sc", 0.0132, 0.664, 0.6745], ["Al", 0.0675, 0.523, 0.7832], ["O", 0.0532, 0.518, 0.8738], ["O", 0.6481, 0.3892, 0.7516], ["O", 0.3513, 0.1739, 0.6462], ["O", 0.839, 0.6532, 0.9635], ["O", 0.3934, 0.945, 0.9104], ["O", 0.4961, 0.3921, 0.6984], ["O", 0.8546, 0.8705, 0.8641], ["O", 0.7876, 0.9498, 0.7524], ["Sc", 0.7519, 0.8834, 0.794], ["Sc", 0.3171, 0.3239, 0.675], ["O", 0.3217, 0.8964, 0.796], ["O", 0.2155, 0.8247, 0.8623], ["Al", 0.8119, 0.9244, 0.8987], ["O", 0.5694, 0.1942, 0.6986], ["O", 0.9409, 0.0711, 0.8096], ["O", 0.7337, 0.6901, 0.8056], ["O", 0.5284, 0.8043, 0.7859], ["Sc", 0.7948, 0.3005, 0.6817], ["Sc", 0.7056, 0.6453, 0.8796], ["O", 0.1726, 0.3486, 0.6447], ["Al", 0.0554, 0.8747, 0.9332], ["Sc", 0.6656, 0.5485, 0.676], ["Sc", 0.0855, 0.4107, 0.7279], ["Al", 0.4957, 0.157, 0.6627], ["O", 0.656, 0.3166, 0.6464], ["O", 0.0972, 0.236, 0.753], ["O", 0.9561, 0.3367, 0.7964], ["O", 0.6719, 0.9778, 0.6945], ["O", 0.3596, 0.2396, 0.7489], ["O", 0.2284, 0.344, 0.8065], ["Al", 0.6139, 0.096, 0.8493], ["Sc", 0.4119, 0.538, 0.8218], ["O", 0.4956, 0.4958, 0.6462], ["Sc", 0.8578, 0.8315, 0.7264], ["O", 0.3287, 0.652, 0.6492], ["O", 0.1516, 0.834, 0.6475], ["O", 0.6444, 0.528, 0.9179], ["O", 0.0057, 0.8133, 0.6989], ["Al", 0.9192, 0.5583, 0.9387], ["O", 0.1789, 0.8824, 0.9636], ["O", 0.4765, 0.3697, 0.8196], ["O", 0.08, 0.6392, 0.8111], ["O", 0.5041, 0.0156, 0.9627], ["O", 0.5289, 0.6135, 0.8583], ["O", 0.3536, 0.6853, 0.8359], ["O", 0.7732, 0.277, 0.8516], ["O", 0.5299, 0.5082, 0.9644], ["Al", 0.3777, 0.1946, 0.8359], ["O", 0.6843, 0.7132, 0.6983], ["O", 0.838, 0.6494, 0.6461], ["O", 0.0975, 0.5553, 0.6957], ["O", 0.5972, 0.9345, 0.8594], ["O", 0.8346, 0.1633, 0.6481], ["Al", 0.541, 0.3681, 0.9428], ["O", 0.9962, 0.5042, 0.9654], ["Al", 0.6996, 0.6849, 0.9427], ["Al", 0.7083, 0.2437, 0.9397], ["Al", 0.7276, 0.0581, 0.7304], ["Sc", 0.8978, 0.6549, 0.8229], ["O", 0.4611, 0.1136, 0.8564], ["Al", 0.1741, 0.1351, 0.7366], ["Sc", 0.5295, 0.7668, 0.6868], ["O", 0.8127, 0.4938, 0.6976], ["O", 0.05, 0.7054, 0.9174], ["O", 0.81, 0.6555, 0.7527], ["O", 0.2116, 0.1272, 0.6978], ["O", 0.1016, 0.9654, 0.7543], ["O", 0.2093, 0.016, 0.9149], ["Al", 0.0515, 0.2386, 0.7913], ["Al", 0.0631, 0.9779, 0.6799], ["O", 0.6346, 0.1135, 0.8089], ["Al", 0.4814, 0.7492, 0.8692], ["Al", 0.8693, 0.4306, 0.8763], ["O", 0.6236, 0.7909, 0.9047], ["O", 0.8289, 0.3942, 0.9159], ["O", 0.2282, 0.1072, 0.8603], ["O", 0.9073, 0.101, 0.9102]]}, "structure_after_r2scan": {"lattice_angstrom": [[9.228, 5.328, 0.0], [-9.228, 5.328, 0.0], [0.0, 0.0, 44.938]], "sites_fractional": [["Si", 0.9991, 0.4945, 0.609], ["Si", 0.1625, 0.8326, 0.6116], ["Si", 0.9975, 0.9967, 0.609], ["Si", 0.1657, 0.3325, 0.6083], ["Si", 0.3319, 0.6628, 0.6119], ["Si", 0.3336, 0.1646, 0.6087], ["Si", 0.4973, 0.4977, 0.6098], ["Si", 0.6678, 0.8324, 0.6101], ["Si", 0.4968, 0.9963, 0.6102], ["Si", 0.6645, 0.3288, 0.6093], ["Si", 0.8329, 0.6619, 0.61], ["Si", 0.8323, 0.1637, 0.6106], ["C", 0.1664, 0.6659, 0.5973], ["C", 0.3305, 0.9965, 0.596], ["C", 0.1663, 0.1646, 0.5961], ["C", 0.3328, 0.4995, 0.5955], ["C", 0.4981, 0.8297, 0.5973], ["C", 0.4998, 0.3322, 0.5955], ["C", 0.6662, 0.6644, 0.5966], ["C", 0.8326, 0.9991, 0.5957], ["C", 0.6659, 0.1631, 0.5962], ["C", 0.8321, 0.4952, 0.596], ["C", 0.9975, 0.8304, 0.5959], ["C", 0.9974, 0.3287, 0.5954], ["Si", 0.1671, 0.667, 0.5546], ["Si", 0.3324, 0.9989, 0.554], ["Si", 0.1667, 0.1662, 0.5538], ["Si", 0.3335, 0.5006, 0.5538], ["Si", 0.4991, 0.8322, 0.5545], ["Si", 0.5001, 0.3333, 0.5537], ["Si", 0.6666, 0.6663, 0.5542], ["Si", 0.833, 0.0, 0.5538], ["Si", 0.6668, 0.166, 0.554], ["Si", 0.833, 0.4989, 0.5538], ["Si", 0.9995, 0.8326, 0.554], ["Si", 0.999, 0.3321, 0.5536], ["C", 0.1667, 0.5, 0.5399], ["C", 0.3333, 0.8333, 0.5399], ["C", 0.1667, 1.0, 0.5399], ["C", 0.3333, 0.3333, 0.5399], ["C", 0.5, 0.6667, 0.5399], ["C", 0.5, 0.1667, 0.5399], ["C", 0.6667, 0.5, 0.5399], ["C", 0.8333, 0.8333, 0.5399], ["C", 0.6667, 1.0, 0.5399], ["C", 0.8333, 0.3333, 0.5399], ["C", 0.0, 0.6667, 0.5399], ["C", 0.0, 0.1667, 0.5399], ["Si", 0.1667, 0.5, 0.4978], ["Si", 0.3333, 0.8333, 0.4978], ["Si", 0.1667, 1.0, 0.4978], ["Si", 0.3333, 0.3333, 0.4978], ["Si", 0.5, 0.6667, 0.4978], ["Si", 0.5, 0.1667, 0.4978], ["Si", 0.6667, 0.5, 0.4978], ["Si", 0.8333, 0.8333, 0.4978], ["Si", 0.6667, 1.0, 0.4978], ["Si", 0.8333, 0.3333, 0.4978], ["Si", 0.0, 0.6667, 0.4978], ["Si", 0.0, 0.1667, 0.4978], ["C", 0.1667, 0.6667, 0.4837], ["C", 0.3333, 0.0, 0.4837], ["C", 0.1667, 0.1667, 0.4837], ["C", 0.3333, 0.5, 0.4837], ["C", 0.5, 0.8333, 0.4837], ["C", 0.5, 0.3333, 0.4837], ["C", 0.6667, 0.6667, 0.4837], ["C", 0.8333, 0.0, 0.4837], ["C", 0.6667, 0.1667, 0.4837], ["C", 0.8333, 0.5, 0.4837], ["C", 0.0, 0.8333, 0.4837], ["C", 0.0, 0.3333, 0.4837], ["Si", 0.1667, 0.6667, 0.4417], ["Si", 0.3333, 0.0, 0.4417], ["Si", 0.1667, 0.1667, 0.4417], ["Si", 0.3333, 0.5, 0.4417], ["Si", 0.5, 0.8333, 0.4417], ["Si", 0.5, 0.3333, 0.4417], ["Si", 0.6667, 0.6667, 0.4417], ["Si", 0.8333, 0.0, 0.4417], ["Si", 0.6667, 0.1667, 0.4417], ["Si", 0.8333, 0.5, 0.4417], ["Si", 0.0, 0.8333, 0.4417], ["Si", 0.0, 0.3333, 0.4417], ["C", 1.0, 0.5, 0.4279], ["C", 0.1667, 0.8333, 0.4279], ["C", 0.0, 0.0, 0.4279], ["C", 0.1667, 0.3333, 0.4279], ["C", 0.3333, 0.6667, 0.4279], ["C", 0.3333, 0.1667, 0.4279], ["C", 0.5, 0.5, 0.4279], ["C", 0.6667, 0.8333, 0.4279], ["C", 0.5, 1.0, 0.4279], ["C", 0.6667, 0.3333, 0.4279], ["C", 0.8333, 0.6667, 0.4279], ["C", 0.8333, 0.1667, 0.4279], ["Si", 1.0, 0.5, 0.3857], ["Si", 0.1667, 0.8333, 0.3857], ["Si", 0.0, 0.0, 0.3857], ["Si", 0.1667, 0.3333, 0.3857], ["Si", 0.3333, 0.6667, 0.3857], ["Si", 0.3333, 0.1667, 0.3857], ["Si", 0.5, 0.5, 0.3857], ["Si", 0.6667, 0.8333, 0.3857], ["Si", 0.5, 1.0, 0.3857], ["Si", 0.6667, 0.3333, 0.3857], ["Si", 0.8333, 0.6667, 0.3857], ["Si", 0.8333, 0.1667, 0.3857], ["C", 0.1667, 0.6667, 0.3717], ["C", 0.3333, 0.0, 0.3717], ["C", 0.1667, 0.1667, 0.3717], ["C", 0.3333, 0.5, 0.3717], ["C", 0.5, 0.8333, 0.3717], ["C", 0.5, 0.3333, 0.3717], ["C", 0.6667, 0.6667, 0.3717], ["C", 0.8333, 0.0, 0.3717], ["C", 0.6667, 0.1667, 0.3717], ["C", 0.8333, 0.5, 0.3717], ["C", 0.0, 0.8333, 0.3717], ["C", 0.0, 0.3333, 0.3717], ["H", 0.1667, 0.6667, 0.3479], ["H", 0.3333, 0.0, 0.3479], ["H", 0.1667, 0.1667, 0.3479], ["H", 0.3333, 0.5, 0.3479], ["H", 0.5, 0.8333, 0.3479], ["H", 0.5, 0.3333, 0.3479], ["H", 0.6667, 0.6667, 0.3479], ["H", 0.8333, 0.0, 0.3479], ["H", 0.6667, 0.1667, 0.3479], ["H", 0.8333, 0.5, 0.3479], ["H", 0.0, 0.8333, 0.3479], ["H", 0.0, 0.3333, 0.3479], ["Si", 0.0013, 0.5019, 0.0008], ["Si", 0.1698, 0.8413, 0.9993], ["Si", 0.0004, 0.0007, 0.9989], ["Si", 0.1588, 0.3282, 0.9975], ["Si", 0.3331, 0.6707, 0.9983], ["Si", 0.3377, 0.1729, 0.0001], ["Si", 0.5012, 0.5023, 0.0005], ["Si", 0.6658, 0.8307, 0.9993], ["Si", 0.5027, 0.0043, 0.9997], ["Si", 0.669, 0.3388, 0.0033], ["Si", 0.835, 0.6638, 0.001], ["Si", 0.8302, 0.1706, 1.0], ["C", 0.168, 0.6717, 0.0132], ["C", 0.3367, 0.0044, 0.0137], ["C", 0.1675, 0.167, 0.0131], ["C", 0.3301, 0.4992, 0.0115], ["C", 0.502, 0.8363, 0.0132], ["C", 0.501, 0.3372, 0.0151], ["C", 0.6688, 0.6675, 0.0143], ["C", 0.8329, 0.0023, 0.0124], ["C", 0.6664, 0.1694, 0.0145], ["C", 0.8357, 0.5018, 0.0157], ["C", 0.9997, 0.8344, 0.0132], ["C", 0.9987, 0.3337, 0.014], ["Si", 0.1671, 0.6679, 0.0555], ["Si", 0.3339, 0.0005, 0.0558], ["Si", 0.1668, 0.1667, 0.0554], ["Si", 0.3319, 0.4993, 0.0549], ["Si", 0.5003, 0.8339, 0.0555], ["Si", 0.4997, 0.3339, 0.0566], ["Si", 0.6671, 0.6668, 0.0561], ["Si", 0.8333, 0.0005, 0.0554], ["Si", 0.6667, 0.1667, 0.0564], ["Si", 0.8339, 0.5006, 0.0569], ["Si", 0.9999, 0.8336, 0.0557], ["Si", 0.9999, 0.3331, 0.0558], ["C", 0.1667, 0.5, 0.0699], ["C", 0.3333, 0.8333, 0.0699], ["C", 0.1667, 1.0, 0.0699], ["C", 0.3333, 0.3333, 0.0699], ["C", 0.5, 0.6667, 0.0699], ["C", 0.5, 0.1667, 0.0699], ["C", 0.6667, 0.5, 0.0699], ["C", 0.8333, 0.8333, 0.0699], ["C", 0.6667, 1.0, 0.0699], ["C", 0.8333, 0.3333, 0.0699], ["C", 0.0, 0.6667, 0.0699], ["C", 0.0, 0.1667, 0.0699], ["Si", 0.1667, 0.5, 0.1121], ["Si", 0.3333, 0.8333, 0.1121], ["Si", 0.1667, 1.0, 0.1121], ["Si", 0.3333, 0.3333, 0.1121], ["Si", 0.5, 0.6667, 0.1121], ["Si", 0.5, 0.1667, 0.1121], ["Si", 0.6667, 0.5, 0.1121], ["Si", 0.8333, 0.8333, 0.1121], ["Si", 0.6667, 1.0, 0.1121], ["Si", 0.8333, 0.3333, 0.1121], ["Si", 0.0, 0.6667, 0.1121], ["Si", 0.0, 0.1667, 0.1121], ["C", 0.1667, 0.6667, 0.1261], ["C", 0.3333, 0.0, 0.1261], ["C", 0.1667, 0.1667, 0.1261], ["C", 0.3333, 0.5, 0.1261], ["C", 0.5, 0.8333, 0.1261], ["C", 0.5, 0.3333, 0.1261], ["C", 0.6667, 0.6667, 0.1261], ["C", 0.8333, 0.0, 0.1261], ["C", 0.6667, 0.1667, 0.1261], ["C", 0.8333, 0.5, 0.1261], ["C", 0.0, 0.8333, 0.1261], ["C", 0.0, 0.3333, 0.1261], ["Si", 0.1667, 0.6667, 0.1681], ["Si", 0.3333, 0.0, 0.1681], ["Si", 0.1667, 0.1667, 0.1681], ["Si", 0.3333, 0.5, 0.1681], ["Si", 0.5, 0.8333, 0.1681], ["Si", 0.5, 0.3333, 0.1681], ["Si", 0.6667, 0.6667, 0.1681], ["Si", 0.8333, 0.0, 0.1681], ["Si", 0.6667, 0.1667, 0.1681], ["Si", 0.8333, 0.5, 0.1681], ["Si", 0.0, 0.8333, 0.1681], ["Si", 0.0, 0.3333, 0.1681], ["C", 1.0, 0.5, 0.182], ["C", 0.1667, 0.8333, 0.182], ["C", 0.0, 0.0, 0.182], ["C", 0.1667, 0.3333, 0.182], ["C", 0.3333, 0.6667, 0.182], ["C", 0.3333, 0.1667, 0.182], ["C", 0.5, 0.5, 0.182], ["C", 0.6667, 0.8333, 0.182], ["C", 0.5, 1.0, 0.182], ["C", 0.6667, 0.3333, 0.182], ["C", 0.8333, 0.6667, 0.182], ["C", 0.8333, 0.1667, 0.182], ["Si", 1.0, 0.5, 0.2241], ["Si", 0.1667, 0.8333, 0.2241], ["Si", 0.0, 0.0, 0.2241], ["Si", 0.1667, 0.3333, 0.2241], ["Si", 0.3333, 0.6667, 0.2241], ["Si", 0.3333, 0.1667, 0.2241], ["Si", 0.5, 0.5, 0.2241], ["Si", 0.6667, 0.8333, 0.2241], ["Si", 0.5, 1.0, 0.2241], ["Si", 0.6667, 0.3333, 0.2241], ["Si", 0.8333, 0.6667, 0.2241], ["Si", 0.8333, 0.1667, 0.2241], ["C", 0.1667, 0.6667, 0.2382], ["C", 0.3333, 0.0, 0.2382], ["C", 0.1667, 0.1667, 0.2382], ["C", 0.3333, 0.5, 0.2382], ["C", 0.5, 0.8333, 0.2382], ["C", 0.5, 0.3333, 0.2382], ["C", 0.6667, 0.6667, 0.2382], ["C", 0.8333, 0.0, 0.2382], ["C", 0.6667, 0.1667, 0.2382], ["C", 0.8333, 0.5, 0.2382], ["C", 0.0, 0.8333, 0.2382], ["C", 0.0, 0.3333, 0.2382], ["H", 0.1667, 0.6667, 0.262], ["H", 0.3333, 0.0, 0.262], ["H", 0.1667, 0.1667, 0.262], ["H", 0.3333, 0.5, 0.262], ["H", 0.5, 0.8333, 0.262], ["H", 0.5, 0.3333, 0.262], ["H", 0.6667, 0.6667, 0.262], ["H", 0.8333, 0.0, 0.262], ["H", 0.6667, 0.1667, 0.262], ["H", 0.8333, 0.5, 0.262], ["H", 0.0, 0.8333, 0.262], ["H", 0.0, 0.3333, 0.262], ["O", 0.4714, 0.5042, 0.7759], ["O", 0.8094, 0.5435, 0.863], ["O", 0.926, 0.9956, 0.6975], ["Al", 0.7729, 0.2841, 0.8113], ["Al", 0.2911, 0.9826, 0.882], ["Al", 0.3589, 0.0424, 0.9393], ["O", 0.2834, 0.1115, 0.801], ["O", 0.9675, 0.4934, 0.7508], ["Al", 0.1752, 0.9359, 0.7871], ["O", 0.0047, 0.4836, 0.6457], ["O", 0.0389, 0.8517, 0.8149], ["O", 0.7643, 0.4421, 0.8019], ["Al", 0.8189, 0.4977, 0.7371], ["Al", 0.8138, 0.9968, 0.6682], ["O", 0.2214, 0.5337, 0.7673], ["O", 0.3385, 0.6871, 0.9627], ["O", 0.4914, 0.006, 0.6463], ["Al", 0.5033, 0.2716, 0.7256], ["Sc", 0.0201, 0.9904, 0.8415], ["O", 0.3661, 0.1919, 0.9635], ["O", 0.8544, 0.2303, 0.7175], ["O", 0.8615, 0.8033, 0.9199], ["O", 0.5248, 0.208, 0.9228], ["O", 0.6576, 0.8058, 0.9631], ["Al", 0.5007, 0.9496, 0.7837], ["O", 0.4391, 0.6927, 0.7241], ["O", 0.3316, 0.677, 0.8976], ["Al", 0.9702, 0.147, 0.9453], ["Al", 0.1574, 0.6626, 0.8916], ["Al", 0.3489, 0.2938, 0.7858], ["O", 0.6798, 0.8451, 0.6464], ["O", 0.9872, 0.9978, 0.6456], ["O", 0.5791, 0.036, 0.7512], ["Sc", 0.4592, 0.8085, 0.9309], ["O", 0.1209, 0.2951, 0.9621], ["O", 0.8169, 0.1704, 0.9619], ["Al", 0.1691, 0.4911, 0.6669], ["Al", 0.4123, 0.6326, 0.7599], ["Al", 0.2371, 0.7465, 0.8278], ["O", 0.2172, 0.4051, 0.6972], ["O", 0.6737, 0.3467, 0.9663], ["O", 0.9944, 0.0014, 0.962], ["Al", 0.6621, 0.5201, 0.7794], ["Sc", 0.0088, 0.6543, 0.6742], ["Al", 0.0582, 0.5056, 0.7836], ["O", 0.0409, 0.4996, 0.8752], ["O", 0.6396, 0.3767, 0.7511], ["O", 0.3459, 0.1696, 0.6458], ["O", 0.8333, 0.648, 0.9635], ["O", 0.3835, 0.9324, 0.9115], ["O", 0.4882, 0.38, 0.6981], ["O", 0.8427, 0.8554, 0.8639], ["O", 0.7791, 0.933, 0.7519], ["Sc", 0.743, 0.8654, 0.7933], ["Sc", 0.3095, 0.3147, 0.6746], ["O", 0.3114, 0.8773, 0.7963], ["O", 0.2052, 0.8059, 0.8631], ["Al", 0.8048, 0.9112, 0.899], ["O", 0.5594, 0.1821, 0.6986], ["O", 0.9289, 0.0519, 0.8089], ["O", 0.7245, 0.6729, 0.8058], ["O", 0.5196, 0.7871, 0.7857], ["Sc", 0.7813, 0.2819, 0.6822], ["Sc", 0.6961, 0.6304, 0.8797], ["O", 0.1691, 0.3445, 0.6445], ["Al", 0.0471, 0.86, 0.9335], ["Sc", 0.6606, 0.5345, 0.6753], ["Sc", 0.0785, 0.4, 0.7278], ["Al", 0.488, 0.1513, 0.6625], ["O", 0.65, 0.3122, 0.6466], ["O", 0.0845, 0.219, 0.7523], ["O", 0.9454, 0.319, 0.7965], ["O", 0.6694, 0.9679, 0.6944], ["O", 0.3494, 0.2266, 0.7488], ["O", 0.2157, 0.3231, 0.806], ["Al", 0.6041, 0.0778, 0.85], ["Sc", 0.4005, 0.5173, 0.8223], ["O", 0.4914, 0.4914, 0.6464], ["Sc", 0.8517, 0.8173, 0.7256], ["O", 0.3253, 0.6475, 0.6493], ["O", 0.1452, 0.8349, 0.6479], ["O", 0.6421, 0.5181, 0.9182], ["O", 0.0016, 0.8021, 0.6989], ["Al", 0.9016, 0.5401, 0.9392], ["O", 0.1793, 0.8792, 0.9633], ["O", 0.4633, 0.3521, 0.8204], ["O", 0.0698, 0.6198, 0.8118], ["O", 0.5124, 0.0237, 0.9623], ["O", 0.5165, 0.596, 0.859], ["O", 0.3428, 0.6671, 0.8361], ["O", 0.762, 0.2595, 0.8521], ["O", 0.524, 0.5029, 0.9641], ["Al", 0.368, 0.1758, 0.8361], ["O", 0.6803, 0.7004, 0.6975], ["O", 0.8346, 0.6434, 0.6462], ["O", 0.095, 0.5488, 0.6961], ["O", 0.5844, 0.9161, 0.8614], ["O", 0.8312, 0.1574, 0.6482], ["Al", 0.5324, 0.3597, 0.943], ["O", 0.9901, 0.4982, 0.9654], ["Al", 0.6913, 0.6787, 0.9422], ["Al", 0.6857, 0.2204, 0.9411], ["Al", 0.7208, 0.0436, 0.7306], ["Sc", 0.8878, 0.6364, 0.8232], ["O", 0.4503, 0.0941, 0.8567], ["Al", 0.1639, 0.1201, 0.7361], ["Sc", 0.5267, 0.7558, 0.6864], ["O", 0.8079, 0.4809, 0.6975], ["O", 0.038, 0.6889, 0.9182], ["O", 0.8025, 0.642, 0.7526], ["O", 0.206, 0.1153, 0.6974], ["O", 0.0951, 0.9526, 0.7545], ["O", 0.1978, 0.002, 0.9145], ["Al", 0.0392, 0.2196, 0.7906], ["Al", 0.0601, 0.9643, 0.6788], ["O", 0.6251, 0.0937, 0.8096], ["Al", 0.4667, 0.7296, 0.8692], ["Al", 0.8565, 0.4117, 0.8774], ["O", 0.6183, 0.7715, 0.9063], ["O", 0.813, 0.3734, 0.9167], ["O", 0.2168, 0.0876, 0.8598], ["O", 0.8957, 0.088, 0.9104]]}, "definitions": "The barrier for holes is the channel's valence edge less the insulator's, and that for electrons is the insulator's conduction edge less the channel's. By our own rule, the glass's valence edge passes over one filled level for every 20 anions, which in oxides usually puts it 0.2 to 0.7 eV under the highest, and with nitrogen can put it further. Its conduction edge passes over up to as many empty levels that are spread over fewer than ten atoms.", "run_times": ["r²SCAN and HSE06 on the channel's crystal (8 atoms): 8 s on 16 vCPUs (Intel Xeon).", "melt, quench and vibrations of the glass with PET-MAD, 6 runs (115 atoms): 1,125 to 2,298 s each on 4 vCPUs (AMD EPYC, Intel Xeon).", "r²SCAN relaxation of the glass in the DFT code, 6 runs (115 atoms): 76 to 217 s each on 16 vCPUs (AMD EPYC, Intel Xeon).", "levels of the glass in the DFT code, once with HSE06 and twice with dielectric-dependent PBE0, 6 runs (115 atoms): 185 to 466 s each on 16 vCPUs (AMD EPYC, Intel Xeon).", "melt and quench of the insulator on the channel with PET-MAD, 10 runs (290 atoms): 690 to 1,707 s each on 16 vCPUs (AMD EPYC, Intel Xeon).", "r²SCAN relaxation of the stack in the DFT code, 10 runs (386 atoms): 160 to 316 s each on 16 vCPUs (AMD EPYC, Intel Xeon)."]}